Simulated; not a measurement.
{"formula": "FeZr6Cl14", "space_group": "Cmce", "property": "orbital make-up of the electronic states", "method": {"name": "r²SCAN+rVV10, with Löwdin's projections of the states", "program": "our DFT code", "known_error": "In our tests on 61 crystals, our DFT code and VASP agreed within 0.05 eV on a centre and 1 point on a share nine times in ten, but another choice of orbitals often changes a share by 10 to 60% of itself, and typically moves a centre by 0.1 eV, or by 0.3 for an early metal's d and 0.7 for a metal's p."}, "notes": ["Our DFT code projects the states on free atoms' orbitals, made orthogonal by Löwdin's method, and our own script averages over energy, so counts and shares are approximate.", "A shell's centre is the mean energy of the middle 80% of its filled states, over all its element's atoms, and its marks are the means around their 10% and 90% points. Its count includes its share of the bonds, so a formally empty shell has one too.", "Energies are from the valence-band top, and states are counted down to −12 eV, or −17 for Zr 4d and Cl 3p. A shell may have gaps between its marks, so its centre is a mean and needn't be a level. Weight in a distant band can pull a mark far out, and the centre too.", "The shares of the highest filled and the lowest empty state are means over any states that are degenerate with them. Those within 0.3 eV can differ, since a flatter band nearby can outweigh that state.", "The rest of the states lies in shells that aren't named, such as most elements' outer s, or in no orbital, as between the atoms. Most metals' empty p shells aren't projected on, so their neighbours' counts and shares take in part of that weight.", "The remaining notes are on the crystal's structure and ground state.", "The gap of a halide in r²SCAN+rVV10 is typically 25 to 35% too narrow, by our tests."], "values": {"filled_shells": {"Fe 3d": {"electrons_per_atom": 6.8, "centre_eV": -1.71, "lower_mark_eV": -2.3, "upper_mark_eV": -1.4}, "Zr 4d": {"electrons_per_atom": 2.7, "centre_eV": null, "lower_mark_eV": null, "upper_mark_eV": -0.2}, "Cl 3p": {"electrons_per_atom": 5.4, "centre_eV": -4.28, "lower_mark_eV": -5.6, "upper_mark_eV": -3.0}}, "shares_within_0.3_eV_of_the_valence_band_top_percent": {"Zr 4d": 76, "Cl 3p": 11, "the rest": 12}, "shares_within_0.3_eV_of_the_conduction_band_bottom_percent": {"Zr 4d": 66, "Fe 3d": 19, "Cl 3p": 10, "the rest": 4}, "shares_of_the_highest_filled_state_percent": {"Zr 4d": 73, "Cl 3p": 14, "the rest": 13}, "shares_of_the_lowest_empty_state_percent": {"Zr 4d": 72, "Cl 3p": 21, "the rest": 7}}, "structure": {"cell": {"a": 14.314, "b": 12.76, "c": 11.774}, "sites": [["Fe", "4a", 0, 0, 0], ["Zr", "8f", 0, 0.155, 0.1131], ["Zr", "16g", 0.1219, 0.0739, 0.8809], ["Cl", "8d", 0.2536, 0, 0], ["Cl", "8e", 0.25, 0.3401, 0.25], ["Cl", "8f", 0, 0.1571, 0.7398], ["Cl", "16g", 0.1245, 0.0868, 0.2487], ["Cl", "16g", 0.1241, 0.2455, 0.9927]], "relaxed_in": "r²SCAN+rVV10", "starting_structure": "a calculated one from the Materials Project"}, "ground_state": {"method": "r²SCAN+rVV10", "program": "our DFT code", "energy_above_hull_meV_per_atom": 0, "magnetic_order": "none"}, "notes_on_the_results": {"notes": ["Part of Zr 4d lies far down, among the s bands, which pull its lower mark down to −8.6 eV, and can pull its centre too, which comes out at −3.05 eV, so neither is given as a value."]}, "run_times": {"this_property": ["Our DFT code, r²SCAN+rVV10 single point with density of states (42 atoms, 3×3×3 k-mesh, 180-point k-mesh for the density of states): 3.1 min on 16 vCPUs (Intel Xeon)."]}}